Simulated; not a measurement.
{"formula": "Pb3SnTe4", "space_group": "Pmn2_1", "property": "surface energy and band edges", "of": {"face": "(1 0 0)", "terminations": ["PbSnTe2, with PbTe at 2.02 Å beneath it as cut", "PbTe, with PbTe at 0.43 Å beneath it as cut"]}, "method": {"name": "r²SCAN+rVV10 on a slab", "program": "dft"}, "notes": ["The cut breaks 4.2 Pb–Te (3.01 to 3.12 Å) and 1.4 Sn–Te (2.96 Å) bonds per nm², for the two new faces together.", "The slab's two sides differ, so its energy and stress are their means, and any pair of numbers is in the order of the terminations.", "The slab is bare and stoichiometric. A learned potential (PET-OMat) chose its cut and starting positions, from which r²SCAN+rVV10 relaxed it, with its middle held.", "The values leave out spin–orbit coupling.", "The remaining notes are on the crystal's structure and ground state.", "The ground state's two gaps alone don't show whether spin–orbit coupling has inverted the bands.", "Without spin–orbit coupling, the gap in r²SCAN+rVV10 of a compound of Pb, Bi or Po can be far wider than the real one, as it is in PbTe and Bi₂Te₃.", "With spin–orbit coupling a gap in r²SCAN+rVV10 is usually too narrow, unless the bands are inverted, so it needn't be nearer the real one than the gap without."], "caution": "Some of these results are doubtful; see the notes after them.", "values": {"mean_surface_energy_J_per_m2": null, "ionisation_energy_eV": null, "electron_affinity_eV": null}, "structure": {"cell": {"a": 8.939, "b": 10.896, "c": 6.515}, "sites": [["Pb", "2a", 0, 0.1804, 0], ["Pb", "4b", 0.2262, 0.6602, 0.0023], ["Sn", "2a", 0, 0.8448, 0.514], ["Te", "2a", 0, 0.1789, 0.4941], ["Te", "2a", 0, 0.8781, 0.9784], ["Te", "4b", 0.2256, 0.6465, 0.493]], "relaxed_in": "r²SCAN+rVV10", "starting_structure": "a calculated one from the Alexandria database", "slab": {"atoms": 48, "thickness_A": 26.8, "surface_cell": {"a": 6.51, "b": 10.9, "gamma": 90.0}}}, "ground_state": {"method": "r²SCAN+rVV10", "program": "dft", "energy_above_hull_meV_per_atom": 155, "magnetic_order": "none"}, "notes_on_the_results": {"notes": ["More than 3.5 Å below the face, neighbouring atoms move 1.0 Å against each other as the slab relaxes, so it may no longer be a piece of this crystal. So its figures are unreliable, and none is given as a value.", "The remaining notes are on the crystal's structure and ground state.", "Another structure of this formula, one from the Materials Project in space group P4/mmm, lies 151 meV per atom below the crystal."], "on_the_method": {"known_error": "None applies, since it gives no value."}}, "run_times": {"this_property": ["The learned potential PET-OMat, first guess at the structure, which DFT may not use (16 atoms): 14 s on 4 vCPUs (AMD EPYC).", "The learned potential PET-OMat, screening and relaxations of candidate slabs, 4 runs (at most 128 atoms): from 30 s (1 face) to 3.3 min (14 faces) on 16 vCPUs, summing to 5.7 min.", "r²SCAN+rVV10 relaxation in a fixed cell, 9 runs (cell with vacuum): from 23 s (16 atoms, 12 k-points, 5 steps) to 4.3 min (48 atoms, 12 k-points, 10 steps) on 16 vCPUs (AMD EPYC), summing to 16 min.", "r²SCAN+rVV10 single point, 5 runs (16 atoms): from 24 s (6 k-points, cell with vacuum) to 43 s (50 k-points) on 4 vCPUs (AMD EPYC), summing to 2.9 min.", "r²SCAN+rVV10 single point, 13 runs: from 15 s (16 atoms, 60 k-points) to 82 s (48 atoms, 15 k-points, cell with vacuum) on 16 vCPUs (AMD EPYC), summing to 8.9 min.", "r²SCAN+rVV10 single point with band energies, 4 runs (cell with vacuum): from 50 s (32 atoms, 20 k-points, bands at 16 k-points) to 2.4 min (48 atoms, 15 k-points, bands at 17 k-points) on 16 vCPUs (AMD EPYC), summing to 6.4 min.", "r²SCAN+rVV10 single point with band energies, 2 runs (16 atoms, bands at 1 k-point): 24 s (32 k-points) and 26 s (36 k-points) on 4 vCPUs (AMD EPYC).", "HSE06 single point with band energies (16 atoms, 36 k-points, bands at 7 k-points): 58 s on 32 vCPUs (AMD EPYC).", "HSE06 single point, 2 runs (16 atoms, 6 k-points, cell with vacuum): 38 to 45 s each on 16 vCPUs (AMD EPYC).", "Together these used 11 vCPU-hours.", "These runs were for 7 cuts of its faces together."]}}